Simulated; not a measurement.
{"formula": "LaAuAl", "space_group": "P-6m2", "property": "Bader charges", "method": {"name": "r²SCAN, with Bader's analysis of the density", "program": "our DFT code", "known_error": "In our tests on over 100 crystals, our DFT code's and VASP's mean charges of an element differed by 0.01 e in the median, and by about 0.3 e at most, in perchlorates, where our DFT code's match a calculation with all the electrons."}, "notes": ["Sites are numbered by element in the order of the structure's list, and are given only where an element's atoms differ by 0.05 e or more.", "A Bader charge is not an oxidation state: in a salt it's usually smaller, and in an alloy it also counts how the atoms share the space.", "Our own script averages the atoms' charges, and gives any maximum of the density on a bond between two like atoms of a non-metal or metalloid to those atoms.", "Electrons between the atoms, as in an electride, count as an atom's unless the density has a maximum there.", "The values leave out spin–orbit coupling."], "caution": "The crystal's structure or ground state is in some doubt; see the notes after the results.", "structure": {"cell": {"a": 4.64, "c": 7.763}, "sites": [["La", "1a", 0, 0, 0], ["La", "1b", 0, 0, 0.5], ["Au", "2h", "1/3", "2/3", 0.2449], ["Al", "2i", "2/3", "1/3", 0.2758]], "relaxed_in": "r²SCAN", "starting_structure": "a calculated one from the Alexandria database"}, "values": {"mean_charges_e": {"La": 1.51, "Au": -2.13, "Al": 0.63}, "charges_of_unlike_sites_e": {"La1": 1.58, "La2": 1.43}, "mean_basin_volumes_Å3": {"La": 22.5, "Au": 33.2, "Al": 16.6}}, "ground_state": {"method": "r²SCAN", "program": "our DFT code", "energy_above_hull_meV_per_atom": 31, "magnetic_order": "none"}, "notes_on_the_results": {"notes": ["The remaining notes are on the crystal's structure and ground state.", "The crystal lies 31 meV per atom above another structure of this formula, one from OQMD in space group Imm2.", "Another structure of this formula, one from the Materials Project in space group Pnma, lies 9 meV per atom below the crystal."]}, "run_times": {"this_property": ["Our DFT code, r²SCAN single point with Bader charges (6 atoms, 847 k-points): 32 s on 4 vCPUs (Intel Xeon)."]}}